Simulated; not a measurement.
{"formula": "BaSr2Pd", "space_group": "Cmcm", "property": "relaxed structure and formation energy", "method": {"name": "r²SCAN+rVV10", "program": "dft", "known_error": "On layered crystals in our tests, it missed measured formation enthalpies by 0.08 eV per atom and volumes by 1.9% on average. Its competing phases and elements may have used any of our builds. Put on one zero, their energies agreed within 0.13 meV per atom in nine of ten, but about one magnetic run in fifty ended in another state."}, "notes": ["The hull is built from a list of measured and predicted phases of these elements, in the same method. Most of those were relaxed by a learned potential and then loosely by DFT, which in a few left the potential's cell as it was.", "In our tests the cohesive energies of 22 transition metals missed by 0.4 eV per atom on average, and a compound carries its elements' errors in proportion.", "The states at the Fermi level are averaged over about 0.1 eV.", "Our list of phases has no other structure of this formula, so none was compared."], "caution": "Some of these results are doubtful; see the notes after them.", "structure": {"cell": {"a": 4.322, "b": 14.316, "c": 10.543}, "sites": [["Ba", "4c", 0, 0.0867, 0.25], ["Sr", "8f", 0, 0.3501, 0.0729], ["Pd", "4c", 0, 0.7458, 0.25]], "relaxed_in": "r²SCAN+rVV10", "before_relaxation": {"source": "a calculated one from the Alexandria database", "space_group": "Cmcm", "cell": {"a": 4.411, "b": 14.255, "c": 10.564}, "sites": [["Ba", "4c", 0, 0.0814, 0.25], ["Sr", "8f", 0, 0.3493, 0.071], ["Pd", "4c", 0, 0.7475, 0.25]]}}, "values": {"formation_energy_eV_per_atom": -0.316, "energy_above_hull_meV_per_atom": 22, "cohesive_energy_eV_per_atom": 2.96, "band_gap_eV": 0.0, "states_at_fermi_level_per_eV_per_atom": 0.5, "unenhanced_sommerfeld_coefficient_mJ_per_K2_per_mol_of_atoms": 1.19, "density_g_per_cm3": 4.27, "volume_Å3_per_atom": 40.77, "magnetic_order": "none", "dimensions_of_bonding": 2, "is_polar": false, "nearest_neighbours_Å": {"Ba–Pd": 3.14, "Sr–Pd": 3.22}, "neighbours": {"Ba": "2 Pd at 3.14 Å (87° apart) and 6 Sr (4 at 4.13 and 2 at 4.21 Å)", "Sr": "3 Pd (2 at 3.22 and 1 at 3.67 Å, the nearest two 84° apart), 3 Sr (1 at 3.73 and 2 at 3.91 Å) and 3 Ba (2 at 4.13 and 1 at 4.21 Å)", "Pd": "2 Ba at 3.14 Å and 6 Sr (4 at 3.22 and 2 at 3.67 Å)"}, "lowest_mixture_of_other_formulas": [{"formula": "Ba2SrPd", "space_group": "Immm", "share_of_atoms": 0.5, "formation_energy_eV_per_atom": -0.337, "structure_is_from": "Alexandria"}, {"formula": "Sr7Pd3", "space_group": "Pnma", "share_of_atoms": 0.341, "formation_energy_eV_per_atom": -0.401, "structure_is_by_analogy": true}, {"formula": "Sr6Pd", "space_group": "Pnma", "share_of_atoms": 0.159, "formation_energy_eV_per_atom": -0.204, "structure_is_from": "Alexandria"}], "energy_above_that_mixture_meV_per_atom": 22}, "notes_on_the_results": {"notes": ["DFT reaches this structure both by itself and after a learned potential has taken the relaxation's first steps. No distortion of lower symmetry was looked for, except any that an order of spins or orbitals brings, so the crystal may be unstable against one.", "The strongest bonds, judged by their lengths, form layers, and the shortest contact between those is Ba–Sr at 4.43 Å.", "The formation energy is relative to bcc Ba, fcc Sr (ferromagnetic in r²SCAN+rVV10, unlike the real metal; the moments lower that metal by about 8 meV per Sr atom) and fcc Pd (ferromagnetic in r²SCAN+rVV10, unlike the real metal; the moments lower that metal by about 10 meV per Pd atom).", "No moments survive from a start with parallel spins.", "The Ba–Sr contact of 4.43 Å isn't counted as a bond, but is at most 5% longer than the mean of the bonds in the metals Ba and Sr, so the crystal's bonding may well be three-dimensional after all."]}, "run_times": {"relaxation_and_ground_state": ["The learned potential PET-MAD, first guess at the structure, which DFT may not use (8 atoms): 11 s on 4 vCPUs (AMD EPYC).", "r²SCAN+rVV10 single point, 4 runs (8 atoms): from 12 s (120 k-points, light settings) to 44 s (24 k-points, spin-polarised) on 4 vCPUs, summing to 1.9 min.", "r²SCAN+rVV10 relaxation, 2 runs (8 atoms): 16 s (108 k-points, 6 steps) and 23 s (288 k-points, 5 steps) on 16 vCPUs (AMD EPYC).", "r²SCAN+rVV10 relaxation (8 atoms, 48 k-points, 4 steps): 12 s on 4 vCPUs (AMD EPYC).", "r²SCAN+rVV10 single point with band energies (8 atoms, 144 k-points, bands at 140 k-points): 12 s on 16 vCPUs (AMD EPYC).", "Together these used 23 vCPU-minutes."]}}